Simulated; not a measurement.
{"formula": "Ni2S", "space_group": "Cmc2_1", "property": "optical response and colour of a metal", "method": {"name": "r²SCAN", "program": "dft", "known_error": "In our tests on 21 metals, its reflectance near 633 nm missed the measured one by 4 percentage points in the median, but by 19 to 28 in copper, TiN and AuAl₂, and in an earlier test by 38 in VN."}, "notes": ["The spectrum is that of independent particles, without local fields or spin–orbit coupling. The free electrons' damping isn't calculated, but taken as 0.1 eV. The transitions between bands are smeared by 0.1 eV, and their lifetimes, which would smooth peaks and dips, are left out.", "A reflectance is a flat surface's at normal incidence, and the colour is that of its mirror reflection in daylight. They and ε are means over polarisations. The film is free-standing and has that mean ε, and the sunlight is AM1.5G. The sphere is far smaller than the wavelength, and a value for a range is a mean over photon energy. The dip is the lowest clear local minimum from 390 to 750 nm, and its place is only rough.", "The lowest plasmon is taken as the first energy at which ε₁ rises through zero with an ε₂ under 2, or under 5 if that zero is sharp. The strongest peak of energy loss can lie far higher. Over 8 eV ε₁ often grazes zero, so the plasmon can be many eV wide, and another zero could have counted. Its energy hasn't been tested against measurement."], "values": {"unscreened_plasma_energy_of_free_electrons_eV": 2.97, "least_unscreened_plasma_energy_over_polarisations_eV": 2.47, "polarisation_of_plasmon_and_onset": "along c", "lowest_plasmon_eV": 21.65, "interband_onset_eV": null, "reflectance_percent": {"450 nm": 49, "550 nm": 45, "633 nm": 47, "650 nm": 47}, "permittivity_at_633_nm": {"ε1": 4.8, "ε2": 18}, "dip_in_reflectance": {"wavelength_nm": 550, "reflectance_percent": 45}, "interband_ε2": {"0.5 eV": 50, "0.75 eV": 32, "1 eV": 27, "1.25 eV": 21, "1.5 eV": 16, "2 eV": 17, "3 eV": 14, "5 eV": 4.8}, "colour_CIELAB": {"L*": 74, "a*": 1, "b*": -3, "C*": 3}, "sunlight_absorbed_by_an_opaque_piece_percent": 49, "daylight_through_a_10_nm_film_percent": 27, "width_of_hyperbolic_range_eV": 0.0, "absorption_of_a_small_sphere_in_water_um2_per_um3": {"400 to 700 nm": 15, "700 to 1350 nm": 6.9}, "mean_interband_ε2_from_800_to_2500_nm": 28}, "structure": {"cell": {"a": 3.279, "b": 11.65, "c": 4.057}, "sites": [["Ni", "4a", 0, 0.0638, 0], ["Ni", "4a", 0, 0.2803, 0.2151], ["S", "4a", 0, 0.1235, 0.5032]], "relaxed_in": "r²SCAN", "starting_structure": "a calculated one from the Alexandria database"}, "ground_state": {"method": "r²SCAN", "program": "dft", "energy_above_hull_meV_per_atom": 71, "magnetic_order": "none"}, "notes_on_the_results": {"notes": ["The free electrons' plasma energy is 2.97 eV (2.5 along a, 2.6 along b and 3.7 along c). The plasmon is given for light polarised along c, where the crystal conducts best. That polarisation's ε₁ first rises through zero at 1.39 eV, but with an ε₂ of 15 that is too damped to count as a plasmon. The lowest zero that is sharp, or has little loss, is the plasmon at 21.65 eV.", "Up to 8 eV, the mean ε₂ of the transitions between bands has local peaks of 51 at 0.5 eV and 4.8 at 5.0 eV. For light polarised along c, the ε₂ of the transitions between bands is already over 1 at 0.3 eV, the lowest energy that is looked at, so no onset is given. A clear window, in which it stays under 1 just above the plasmon, is looked for only where the plasmon lies under 5 eV.", "At 633 nm, depending on the polarisation, it reflects 42% along a, 51% along b and 49% along c, a contrast of 9 points.", "Between 0.5 and 5 eV, a small sphere of it in water absorbs with its most prominent peak at 4.36 eV, where its cross-section for each volume is 92 μm² per μm³ and ε is −3.0 + 4.4i for the polarisation that absorbs most. The sphere's plasmon needs ε₁ near −3.5 and a small ε₂.", "From 0.32 eV to 1.44 eV, ε₁ is negative for one polarisation and positive for another, and that is the widest of several such stretches. But to count as hyperbolic it has to be larger in size than ε₂ in both, and no such range is 0.05 eV wide. Within that stretch it comes nearest at 0.72 eV, where ε is −0.43 + 37i along a, 11 + 30i along b and −14 + 39i along c."]}, "run_times": {"this_property": ["r²SCAN single point with independent-particle optics (6 atoms, 864 k-points, 432-point k-mesh for the optics, 90 bands, k·p interpolation between the k-points): 68 s on 4 vCPUs (AMD EPYC)."]}}